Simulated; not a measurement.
{"formula": "CsIF2", "space_group": "P6_3/mmc", "property": "elastic stiffness", "method": {"name": "r²SCAN, from the stresses under strains of about 1% with the atoms relaxed, at 0 K", "program": "dft", "known_error": "In our tests of r²SCAN on semiconductors and insulators without moments, the bulk modulus was typically 6% from the measured one (167 crystals), and the shear modulus 4%, mostly too high (57)."}, "notes": ["The constants are the independent ones, in Voigt's notation, with x along a and y in the plane of a and b.", "The values leave out spin–orbit coupling.", "The remaining notes are on the crystal's structure and ground state.", "The gap of a halide in r²SCAN is typically 25 to 35% too narrow, by our tests.", "With spin–orbit coupling a gap in r²SCAN is usually too narrow, so it needn't be nearer the real one than the gap without."], "values": {"bulk_modulus_GPa": null, "shear_modulus_GPa": null, "young_modulus_GPa": null, "poisson_ratio": null, "elastically_stable": null, "elastic_constants_GPa": {"C11": 19.4, "C12": 11.3, "C13": 10.6, "C33": 14.4, "C44": 0.0}, "density_g_per_cm3": 3.75}, "structure": {"cell": {"a": 4.981, "c": 12.269}, "sites": [["Cs", "2a", 0, 0, 0], ["I", "2c", "1/3", "2/3", 0.25], ["F", "4f", "1/3", "2/3", 0.0785]], "relaxed_in": "r²SCAN", "starting_structure": "a calculated one from the Alexandria database"}, "ground_state": {"method": "r²SCAN", "program": "dft", "energy_above_hull_meV_per_atom": 0, "magnetic_order": "none"}, "notes_on_the_results": {"notes": ["No moduli are given, since the strain ε₄ costs too little to tell whether the crystal is mechanically stable."]}, "run_times": {"this_property": ["r²SCAN relaxation in a fixed cell for the elastic constants, 3 runs (8 atoms, 108 k-points): from 14 s (1 step) to 22 s (3 steps) on 4 vCPUs (Intel Xeon), summing to 57 s.", "r²SCAN relaxation in a fixed cell for the elastic constants, 2 runs (8 atoms, 108 k-points): 9 s (3 steps) and 10 s (4 steps) on 16 vCPUs (Intel Xeon).", "Together these used 8.9 vCPU-minutes."]}}